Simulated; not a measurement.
{"film": "amorphous SiO₂ of ordinary density, built by bond switching", "guest": "Cd", "charge": "0", "method": "Plane-wave PAW DFT in our DFT code, at Γ, in fixed periodic cells with one added atom of the guest. Many starts were proposed by a learned potential, and r²SCAN found every structure here, with a cutoff of 330 eV, coarse grids and a held total spin. Energies are single points at those structures, with a free spin and the program's search for lower electronic states, in r²SCAN, r²SCAN+rVV10 and PBEsol at 570 eV, and in HSE06 and DD-PBE0 at 510 eV. (The cutoffs are smooth, and the program's warnings quote their upper ends, 10% higher.) Another method may prefer another site, spin or path than r²SCAN's. DD-PBE0 is PBE0 with 1/ε∞ of exact exchange, here 0.47. A full shell with a wide gap was tested for a magnetic state only in r²SCAN. There is no spin–orbit coupling, and no thermal or zero-point term. A cell's highest filled and lowest empty Kohn–Sham levels are given where they lie at the guest, shifted for its images, which can put them outside the gap.", "cells": "The film is modelled by 5 periodic cells, with no surface, which were chosen from 12 for a low energy and a wide gap. Each was built from chosen groups, with no dangling bond, by Wooten, Winer and Weaire's bond switching on our own rough springs, at a chosen 2.2 g/cm³, so its chemistry is assumed, and a deposited film has more defects. The learned potential PET-MAD-S 1.6 then relaxed each, with or without a brief anneal, and kept whichever of 50 or more local disturbances lowered it, and r²SCAN+rVV10 relaxed it to zero stress. This record uses 2 of them.", "check_against_measurements": "This film and charge haven't been checked. In the method's main check, which it missed, singly charged ions' barriers in SiO₂ and As₂Se₃ were about a quarter too low. Six looser comparisons were from 56% too low to 31% too high, and four disputed or doubtful measurements were missed by factors of 2 to 9.", "known_errors": "Cells' barriers scatter by a median 21% of their mean. A missed chain leaves a barrier too high, and a missed site too low. Searched twice as hard from another seed, 11 barriers under 2.8 eV moved by a mean of 7% (37% at worst). Higher ones are usually too high: 11 moved by a mean of 12% (39% at worst), mostly downwards. The RPA, at r²SCAN's structures, differed from 113 full shells' barriers by a mean of 4%, and VASP's r²SCAN from 14 barriers by 1%. In cells four times as large, 9 barriers at charge +1 moved by a mean of 1.4%, and 3 other saddles weren't found again. Real films have rarer and deeper traps, and other defects, than a few small cells do.", "film_alone": {"atoms_in_a_cell": {"Si": 36, "O": 72}, "density_g_per_cm3": 2.27, "r²SCAN_permittivity_at_Γ_as_a_median_of_three_cells": {"static": 3.81, "optical": 2.13}, "gap_at_Γ_eV": {"r²SCAN": 6.45, "r²SCAN+rVV10": 6.32, "PBEsol": 5.72, "HSE06": 7.55, "DD-PBE0": 10.63}}, "definitions": "A cell's barrier is the highest top on the lowest chain of hops found that takes the guest from its lowest site to a site at least 10 Å away, and counts from the lowest site. The search, in r²SCAN, pulled the guest from the low sites in many directions, ran elastic bands between some of them, converged the saddles that mattered, and relaxed to both sides of each. The other methods were run only at the first site and r²SCAN's one or two highest tops, so they can miss their own highest. It's that atom's own barrier, with no field and no other defect. The charge is the whole cell's, and the barrier has no correction for its images. The film's strain energy is that of its atoms as they stand, with the guest taken away, over the untouched film. Its lasting change compares the last site with the first, each emptied and relaxed. Two of the film's atoms count as bonded up to 0.33 Å over their covalent radii's sum, unless both are Si, Ge, B or P and they share two or more N, O or C neighbours. A bond is listed as broken or made only if their distance also changes by over 0.5 Å, and a metal's contacts with metals, Si or Ge aren't listed.", "this_charge's_mean_energy_over_the_stablest_at_mid-gap_eV": {"r²SCAN": 0.0, "HSE06": 0.0}, "mean_barrier_eV": {"r²SCAN": 1.32, "r²SCAN+rVV10": 1.29, "PBEsol": 1.09, "HSE06": 1.48, "DD-PBE0": 1.5}, "methods_spread_percent_of_r²SCAN's": 31, "methods_agree_on_the_cells'_order": true, "rates": {"about": "log₁₀ of the rate a second of such a move, from each method's mean barrier, with an assumed prefactor of 10¹³ a second, no field, and the film and the charge unchanged. An error of 0.2 eV is 1.5 powers of ten at 400 °C.", "100 °C": {"r²SCAN": -4.8, "r²SCAN+rVV10": -4.4, "PBEsol": -1.7, "HSE06": -7.0, "DD-PBE0": -7.3, "r²SCAN's_slowest_and_fastest_cells": [-10.4, 0.7]}, "400 °C": {"r²SCAN": 3.1, "r²SCAN+rVV10": 3.3, "PBEsol": 4.8, "HSE06": 1.9, "DD-PBE0": 1.8, "r²SCAN's_slowest_and_fastest_cells": [0.0, 6.2]}}, "by_cell": {"cell 1": {"search": "139 pulls and 0 bands met 8 sites and 5 converged saddles, in 2,855 force calls, until nothing was left to try.", "barrier_eV": {"r²SCAN": 0.91, "r²SCAN+rVV10": 0.87, "PBEsol": 0.75, "HSE06": 1.04, "DD-PBE0": 1.04}, "r²SCAN": {"lowest_site": {"film's_bonds_changed": "none", "neighbours_Å": "none (the nearest is O at 3.23)", "guest's_Bader_charge_e": 0.11, "cell's_moment_μB": 0, "highest_filled_level": {"over_the_film's_valence_edge_eV": 3.07, "share_on_the_guest": 0.78}, "film's_strain_energy_eV": 0.01, "atoms_within_3.6_Å_of_the_guest_xyz": "O 1.86 -1.86 1.87; O -1.32 1.74 -2.53; O -2.67 2.01 -0.37; O 0.81 -2.66 -1.97; O -2.41 -0.73 -2.57"}, "highest_top": {"distance_from_the_lowest_site_Å": 4.7, "film's_bonds_changed_since_then": "none", "neighbours_Å": "none (the nearest is O at 2.74)", "guest's_Bader_charge_e": 0.17, "cell's_moment_μB": 0, "highest_filled_level": {"over_the_film's_valence_edge_eV": 3.62, "share_on_the_guest": 0.65}, "film's_strain_energy_eV": 0.23, "atoms_within_3.6_Å_of_the_guest_xyz": "O 0.54 -2.57 -0.80; O -2.46 0.93 1.17; O -1.70 1.91 -1.43; O 2.66 -0.93 -0.86; O 1.03 2.42 1.45; O 2.68 0.32 1.56; Si -2.32 2.15 0.08; O -2.16 -2.34 -0.63; Si 2.13 -2.45 -1.09; Si 3.48 0.04 0.16; Si -0.91 -3.13 -1.29; Si 2.09 1.60 2.36"}, "hops": [{"top_eV": 0.53, "neighbours_at_the_top_Å": "none (the nearest is O at 2.88)", "next_site_eV": 0.21, "neighbours_there_Å": "none (the nearest is O at 3.00)", "guest_moves_Å": 5.5, "film's_largest_move_Å": 0.1}, {"top_eV": 0.91, "neighbours_at_the_top_Å": "none (the nearest is O at 2.74)", "next_site_eV": 0.26, "neighbours_there_Å": "none (the nearest is O at 2.99)", "guest_moves_Å": 8.4, "film's_largest_move_Å": 0.2, "lesser_sites_passed": 1}, {"top_eV": 0.53, "neighbours_at_the_top_Å": "none (the nearest is O at 2.83)", "next_site_eV": 0.21, "neighbours_there_Å": "none (the nearest is O at 3.00)", "guest_moves_Å": 4.3, "film's_largest_move_Å": 0.2}], "film's_bonds_changed_at_the_end": "none", "lasting_change_in_the_film_eV": 0.0}}, "cell 2": {"search": "106 pulls and 4 bands met 13 sites and 7 converged saddles, in 2,503 force calls, until nothing was left to try.", "barrier_eV": {"r²SCAN": 1.73, "r²SCAN+rVV10": 1.7, "PBEsol": 1.43, "HSE06": 1.92, "DD-PBE0": 1.96}, "r²SCAN": {"lowest_site": {"film's_bonds_changed": "none", "neighbours_Å": "none (the nearest is O at 3.22)", "guest's_Bader_charge_e": 0.11, "cell's_moment_μB": 0, "highest_filled_level": {"over_the_film's_valence_edge_eV": 2.99, "share_on_the_guest": 0.79}, "film's_strain_energy_eV": 0.01, "atoms_within_3.6_Å_of_the_guest_xyz": "O -2.71 1.50 0.87; O 2.35 -2.10 -1.18; O -0.35 -1.88 2.98"}, "highest_top": {"distance_from_the_lowest_site_Å": 3.0, "film's_bonds_changed_since_then": "none", "neighbours_Å": "O 2.51, Si 2.62, O 2.63", "guest's_Bader_charge_e": 0.38, "cell's_moment_μB": 0, "highest_filled_level": {"over_the_film's_valence_edge_eV": 2.81, "share_on_the_guest": 0.47}, "lowest_empty_level": {"over_the_film's_valence_edge_eV": 6.03, "share_on_the_guest": 0.36}, "film's_strain_energy_eV": 1.93, "atoms_within_3.6_Å_of_the_guest_xyz": "O 0.16 -2.38 0.78; Si -0.13 2.44 0.93; O -1.18 0.71 -2.24; O -0.02 2.62 -0.80; O -1.76 -1.96 -0.82; O 0.18 -0.71 2.91; Si 0.90 -1.93 2.15; O 0.06 1.86 2.49; O 2.36 -1.48 1.62; Si -1.06 2.32 -1.97; Si -0.89 -3.16 -0.15; O -1.74 2.91 1.05"}, "hops": [{"top_eV": 1.73, "neighbours_at_the_top_Å": "O 2.51, Si 2.62, O 2.63", "next_site_eV": 0.35, "neighbours_there_Å": "none (the nearest is O at 2.78)", "guest_moves_Å": 5.6, "film's_largest_move_Å": 0.1}, {"top_eV": 0.78, "neighbours_at_the_top_Å": "Si 2.96", "next_site_eV": 0.57, "neighbours_there_Å": "none (the nearest is O at 2.88)", "guest_moves_Å": 3.9, "film's_largest_move_Å": 0.2}, {"top_eV": 1.24, "neighbours_at_the_top_Å": "none (the nearest is O at 2.74)", "next_site_eV": 0.81, "neighbours_there_Å": "none (the nearest is O at 2.83)", "guest_moves_Å": 3.6, "film's_largest_move_Å": 0.2}], "film's_bonds_changed_at_the_end": "none", "lasting_change_in_the_film_eV": 0.0}}}, "run_times": ["further relaxations at one charge, in r²SCAN at the searches' cutoff, in our DFT code, 2 runs (109 atoms): 39 to 63 s each on one H100.", "a stretch of the search for hops, in r²SCAN at the searches' cutoff, in our DFT code, 2 runs (109 atoms): 263 to 264 s each on one H100.", "single points in r²SCAN, with the search for lower states, in our DFT code, 4 runs (108 to 109 atoms): 86 to 399 s each on 8 vCPUs (AMD EPYC 9755).", "single points in r²SCAN, then r²SCAN+rVV10, then PBEsol, with the search for lower states, in our DFT code, 4 runs (109 atoms): 73 to 108 s each on 8 vCPUs (AMD EPYC 9755).", "single points in HSE06, then DD-PBE0, with the search for lower states, in our DFT code, 4 runs (109 atoms): 15 to 21 s each on one H100.", "relaxations of the film with the guest taken out, in r²SCAN at the searches' cutoff, in our DFT code, 2 runs (108 atoms): 71 to 85 s each on 4 vCPUs (AMD EPYC 9755)."]}